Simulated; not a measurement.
{"formula": "In3Ga12Sn", "space_group": "P4/mmm", "property": "Mössbauer parameters", "of": {"nucleus": "119Sn"}, "method": {"name": "r²SCAN", "program": "dft", "known_error": "In our tests its isomer shifts missed 27 measured ones by 0.12 mm/s on average, and its splittings were typically a quarter off, and too large for tin(II)."}, "notes": ["The parameters are for atoms at rest. Velocities are for the γ ray of 23.87 keV. The splitting has the sign of eQVzz, for the excited level's tabulated quadrupole moment Q of −132 mb (Stone, IAEA, INDC(NDS)-0833, 2021).", "The isomer shift is against CaSnO₃ or SnO₂, from the density at the nucleus by a straight line that is fitted to the measured shifts of 27 sites. How well it ranks similar crystals hasn't been tested.", "Spin–orbit coupling is left out, which can move the gradients at and beside In and Sn. In our tests it moved some heavy elements' by next to nothing, and Bi's in Bi₂Se₃ by over half.", "The remaining notes are on the crystal's structure and ground state.", "r²SCAN puts grey tin, the reference for Sn, about 0.1 eV per atom too far below white tin, the metal (against the real difference in Mehl et al., arXiv:2010.07168). So a metal's formation energy can be about 0.1 eV too high for each Sn atom, as our fit to measured intermetallics also finds, with a wide scatter. That changes its energy above the hull only where elemental Sn is a competing phase."], "caution": "The crystal's structure or ground state is in some doubt; see the notes after the results.", "structure": {"cell": {"a": 4.034, "c": 20.125}, "sites": [["In", "1a", 0, 0, 0], ["In", "2g", 0, 0, 0.235], ["Ga", "1c", 0.5, 0.5, 0], ["Ga", "1d", 0.5, 0.5, 0.5], ["Ga", "2h", 0.5, 0.5, 0.2786], ["Ga", "4i", 0, 0.5, 0.1194], ["Ga", "4i", 0, 0.5, 0.3766], ["Sn", "1b", 0, 0, 0.5]], "relaxed_in": "r²SCAN", "starting_structure": "a calculated one from the Alexandria database"}, "values": {"sites": {"Sn": {"isomer_shift_mm_per_s": 2.59, "quadrupole_splitting_mm_per_s": -0.78, "Vzz_1e21_V_per_m2": 9.46, "asymmetry": 0, "Vzz_axis": "along c"}}}, "ground_state": {"method": "r²SCAN", "program": "dft", "energy_above_hull_meV_per_atom": 149, "magnetic_order": "none"}, "notes_on_the_results": {"notes": ["At Sn, a coarser mesh of k-points changes the quadrupole splitting by 0.09 mm/s.", "By Löwdin's projections, Sn's valence shell holds 1.41 s and 2.24 p electrons, of which the p orbital along the axis of Vzz holds 0.69 electrons, and the two across it 0.77 each on average. These counts move charge from anions to cations, so they compare only between sites with like neighbours, and to about 0.03 electron. In our tests an imbalance of under 0.2 electron followed the gradient poorly. In a few test crystals an s electron was worth about +3.6 mm/s of shift, and a p electron −0.4.", "The remaining notes are on the crystal's structure and ground state.", "The crystal's relaxation moved far from the starting structure.", "Started from a learned potential's guess instead, DFT relaxes the crystal into another form, with space group P4/mmm and 20.50 Å³ per atom, which is 3 meV per atom lower."]}, "run_times": {"this_property": ["r²SCAN single point with electric field gradients (16 atoms, 576 k-points): 34 s on 16 vCPUs (Intel Xeon).", "r²SCAN single point with electric field gradients (16 atoms, 288 k-points): 32 s on 4 vCPUs (Intel Xeon).", "r²SCAN single point (16 atoms, 676 k-points): 33 s on 16 vCPUs (Intel Xeon).", "Together these used 20 vCPU-minutes."]}}